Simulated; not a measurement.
{"formula": "La4SnBiN", "space_group": "Cmcm", "property": "a calculation that gave no result", "of": {"calculation": "magnetocrystalline anisotropy", "settings": {"functional": "r2SCAN", "self-consistent": false}}, "method": {"name": "magnetocrystalline anisotropy, for the crystal as relaxed in r²SCAN+rVV10", "program": "dft"}, "notes": ["The remaining notes are on the crystal's structure and ground state.", "r²SCAN+rVV10 can give a metal moments that are too large, or that the real one lacks, and can choose the wrong order."], "structure": {"cell": {"a": 6.897, "b": 17.839, "c": 6.869}, "sites": [["La", "4c", 0, 0.0709, 0.25], ["La", "4c", 0, 0.4145, 0.25], ["La", "8d", 0.25, 0.25, 0], ["Sn", "4c", 0, 0.8884, 0.25], ["Bi", "4c", 0, 0.6087, 0.25], ["N", "4c", 0, 0.2798, 0.25]], "relaxed_in": "r²SCAN+rVV10", "starting_structure": "a calculated one from the Alexandria database"}, "ground_state": {"method": "r²SCAN+rVV10", "program": "dft", "energy_above_hull_meV_per_atom": 63, "magnetic_order": "ferromagnetic"}, "notes_on_the_results": {"notes": ["The anisotropy is not settled, since the spins' response to spin–orbit coupling could not be solved."]}, "run_times": {"this_calculation": ["r²SCAN single point with force-theorem magnetic anisotropy, stopped by an error (14 atoms, 162 k-points, spin-polarised): 81 s on 16 vCPUs (AMD EPYC)."]}}